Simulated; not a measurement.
{"fragment": "H", "formula": "H", "covered_by": "I*, 7 in the cell, or 6.7 a nm²", "face": "δ-Ni₂Si(100)", "about": "Part of a network of reactions for the thermal atomic layer deposition of Ni2Si on itself. The slab was cut from the crystal at rev-vdW-DF2's lattice (a = 5.016, b = 3.715, c = 7.040 Å), and is 6.9 Å thick, with its lowest 44% of atoms held and Ni outermost. In rev-vdW-DF2 it had the lowest surface energy, by only 1 to 3%, of 57 endings of 9 low-index faces that aren't polar, each in its smallest cell, at chemical potentials midway between those of the film's equilibria with its two neighbouring solids. In rev-vdW-DF2's tests of this slab with Cl, CO and an adatom, a finer k-mesh than the energies' moved an energy of adsorption by up to 0.007 eV (0.5%), a wider cell (where the site was the same) by 0.009 eV (0.7%), and more held layers by 0.07 eV (5.0%), where the percentages are of those energies' mean size. The film is taken to be this form of the crystal, though it may grow in another, or be amorphous.", "method": "Plane-wave PAW DFT in our DFT code. rev-vdW-DF2 made the structures and vibrations, from starts that learned potentials proposed, and r²SCAN+rVV10, optB88-vdW and RPBE are single points on those structures. optB88-vdW is close kin to rev-vdW-DF2, so their agreement shows little. RPBE has no dispersion, so it binds large fragments too weakly, to the slab and to each other. A star marks what is adsorbed. Energies are electronic, with no zero-point energy unless they say so. PET-MAD ran with D3 dispersion. The slab is Ni48Si24, with its lowest 32 atoms held, in a cell of 1.05 nm² by 22.5 Å, with a dipole correction. Its k-mesh is 2×2 shifted for structures and 3×3 for energies, which are extrapolated from a Gaussian smearing of 0.2 eV. Each energy had a search for lower electronic states. rev-vdW-DF2's also tested for a magnet, and the other methods have spin only where it found one. In a bond or a structure the slab's atoms are marked (s) and the layer's (l), and z is from the slab's highest atom under the layer alone. Atoms count as bonded within 1.22 times the sum of their covalent radii plus 0.1 Å, and hollows of different stacking aren't told apart. Wavenumbers are with the slab held still, so by the reduced mass the stretch of a bond to one of its atoms is too low, by up to about half where that atom is much the lighter. The layer is held still too, so the stretch of a heavy atom's bond to one of its light atoms can be several times too low. The layer's copies are spectators, and whatever the equation names is added to them. Every structure has that same count, which stay whole on the slab but are arranged anew, and its energy is taken against the layer alone, as its own search arranged it, which needn't be the lowest way. What is added can squeeze the spectators into the rest of a small cell, which can cost more than on a wide face at this coverage. Only a metal atom that is added, bare or in a complex, may bond to spectators, and not if one of its ligands is their like. Any other bond to one counts as another species, and so as another step. Whether such a layer would form, or last at a process's temperature, isn't tested here.", "the_layer_alone_in_rev-vdW-DF2": {"copies_by_their_bonds": {"I to 1 Ni and 1 Si": 3, "I to 2 Ni": 2, "I to 2 Ni and 1 Si": 2}}, "known_errors": ["Against 9 binding energies of H, O and small molecules on Ru, Rh and Ir, derived from measurements, the mean absolute error was 0.33 eV (29% of the mean size) in rev-vdW-DF2, 0.49 (43%) in r²SCAN+rVV10, 0.33 (29%) in optB88-vdW and 0.29 (25%) in RPBE. In rev-vdW-DF2, all of them were too strong. RPBE's error is mostly that of NH₃ and two alkanes, which it binds too weakly or not at all. In rev-vdW-DF2, 7 differences between them of over 0.2 eV (0.61 on average) were 25% off, and 100% had the right sign. So rev-vdW-DF2 missed our pass mark (0.2 eV and 25%, with differences under 50% off and 85% right in sign). Trends between faces are barely tested. No measured case had a halogen, a precursor or a large ligand, or was on Mo or a compound.", "That check is of clean faces. Among spectators only two values were checked, water's binding among O on Ru and CO's barrier to burning among O on Rh (with 0.44 of a layer, against the measured 0.5), and the mean absolute error was 0.18 eV (20% of the mean size) in rev-vdW-DF2, 0.33 (37%) in r²SCAN+rVV10, 0.18 (21%) in optB88-vdW and 0.27 (30%) in RPBE. These are too few for a pass.", "A lower arrangement may exist. A fragment that is no step's reactant has seldom had such a start.", "Of 161 random states and tops on covered faces, a search twice as long from another seed found one lower by over 0.1 eV for 29 (18%), by 1.12 eV at most, and only a higher one for 25. It found one for 1 of the 2 that had none.", "In 14 random cases with no spin in the narrower cells, VASP's r²SCAN+rVV10 gave the saddles' heights over their two ends within 0.008 eV of this program's on average (1.0% of their mean size), and 0.04 eV at worst."], "search": "The learned potential PET-MAD relaxed 64 starts, and then 32 changes to the lowest. Some were set aside, as it bonded to a spectator (6 starts). Another learned potential relaxed the lowest again. DFT relaxed 2 of the proposed structures.", "reaction": "0.5 H2(g) → H*", "its_energy_eV": {"covered": {"rev-vdW-DF2": -0.18, "r²SCAN+rVV10": -0.26, "optB88-vdW": -0.13, "RPBE": -0.02, "range": "0.24 eV, 163% of their mean size (0.13 eV without RPBE)", "signs": "too near zero to tell"}, "clean": {"rev-vdW-DF2": -0.27, "r²SCAN+rVV10": -0.34, "optB88-vdW": -0.22, "RPBE": -0.18}}, "rise_from_the_clean_face_eV": {"rev-vdW-DF2": 0.09, "r²SCAN+rVV10": 0.08, "optB88-vdW": 0.08, "RPBE": 0.17, "range": "0.09 eV, 86% of their mean size (0.01 eV without RPBE)", "signs": "agree"}, "in_rev-vdW-DF2": {"bonded": "H to 2 Ni", "bonded_on_the_clean_face": "H to 2 Ni", "bonds_to_the_slab_Å": {"H1–Ni(s)": [1.58, 1.68]}, "bader_charge_e": -0.17, "work_function_eV": {"the_layer_alone": 4.99, "with_it": 5.03}, "wavenumbers_cm-1": "399 1000 1475", "to_the_nearest_spectators_Å": ["H1–I(l) 2.99", "H1–I(l) 3.00", "H1–I(l) 3.98"], "structure_Å": "H1 0.00 0.00 0.57; Ni(s) 0.54 0.58 -0.80; Ni(s) -1.11 -1.16 0.06; I(l) 0.03 -2.72 1.82; I(l) -2.72 -0.11 1.82; I(l) 3.65 -1.21 1.59"}, "run_times": ["a search for a fragment's layers with the learned potential PET-MAD (82 atoms): 1,012 s on 16 vCPUs (AMD EPYC).", "anneals by molecular dynamics, and relaxations with a learned potential, and not DFT (79 atoms): 120 s on one shared H100.", "relaxations with a learned potential, and not DFT, 2 runs (79 to 80 atoms): 1 to 2 s each on one shared H100.", "rev-vdW-DF2 relaxation of a slab in our DFT code, 7 runs (79 to 80 atoms): 52 to 173 s each on 16 vCPUs (AMD EPYC, Intel Xeon).", "rev-vdW-DF2 single point on a slab in our DFT code, with a search for lower electronic states, 4 runs (79 to 80 atoms): 24 to 752 s each on 16 vCPUs (AMD EPYC, Intel Xeon).", "a search for a fragment's poses with the learned potential PET-MAD (73 atoms): 54 s on 16 vCPUs (AMD EPYC).", "a search for a fragment's poses among spectators with the learned potential PET-MAD (80 atoms): 162 s on 16 vCPUs (AMD EPYC).", "r²SCAN+rVV10 single point on a slab in our DFT code, with a search for lower electronic states, 2 runs (79 to 80 atoms): 120 to 202 s each on 16 vCPUs (AMD EPYC).", "optB88-vdW single point on a slab in our DFT code, with a search for lower electronic states, 2 runs (79 to 80 atoms): 50 to 97 s each on 16 vCPUs (AMD EPYC).", "RPBE single point on a slab in our DFT code, with a search for lower electronic states, 2 runs (79 to 80 atoms): 68 to 76 s each on 16 vCPUs (AMD EPYC, Intel Xeon).", "rev-vdW-DF2 force constants of an adsorbate by finite differences in our DFT code (80 atoms): 145 s on 16 vCPUs (Intel Xeon)."]}